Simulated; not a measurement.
{"formula": "LaYAg2Sn2", "space_group": "P3m1", "property": "electric field gradients and quadrupole couplings", "method": {"name": "r²SCAN", "program": "dft", "known_error": "In our tests on 74 crystals, 83 quadrupole couplings of various elements lay typically 10% from the measured ones, and within 25% four times in five, though small ones can be far off."}, "notes": ["The gradients are for atoms at rest. Vzz is the tensor's principal value of largest size. A coupling is the size of eQVzz/h, for the isotope's tabulated quadrupole moment Q (Stone, IAEA, INDC(NDS)-0833, 2021). A site's number counts its element's sites in the structure's order.", "Spin–orbit coupling is left out, which can move the gradients at and beside Sn. In our tests it moved some heavy elements' by next to nothing, and Bi's in Bi₂Se₃ by over half."], "values": {"sites": {"La": {"Vzz_1e21_V_per_m2": -1.65, "asymmetry": 0.0, "Vzz_axis": "along c", "isotope": "139La", "quadrupole_coupling_size_MHz": 8.22, "highest_NQR_line_MHz": 1.76}, "Y": {"Vzz_1e21_V_per_m2": -1.01, "asymmetry": 0.0}, "Ag1": {"Vzz_1e21_V_per_m2": 2.01, "asymmetry": 0.0}, "Ag2": {"Vzz_1e21_V_per_m2": 9.03, "asymmetry": 0.0}, "Sn1": {"Vzz_1e21_V_per_m2": 3.3, "asymmetry": 0.0}, "Sn2": {"Vzz_1e21_V_per_m2": 5.11, "asymmetry": 0.0}}}, "structure": {"cell": {"a": 4.753, "c": 7.761}, "sites": [["La", "1a", 0, 0, 0], ["Y", "1a", 0, 0, 0.4971], ["Ag", "1b", "1/3", "2/3", 0.3199], ["Ag", "1c", "2/3", "1/3", 0.7715], ["Sn", "1b", "1/3", "2/3", 0.7092], ["Sn", "1c", "2/3", "1/3", 0.229]], "relaxed_in": "r²SCAN", "starting_structure": "a calculated one from the Open Quantum Materials Database"}, "ground_state": {"method": "r²SCAN", "program": "dft", "energy_above_hull_meV_per_atom": 1, "magnetic_order": "none"}, "notes_on_the_results": {"notes": ["At Y, Ag1, Ag2, Sn1 and Sn2, a coarser mesh of k-points may change the gradient by up to a quarter, or by 0.04 × 10²¹ V/m² where it is small."]}, "run_times": {"this_property": ["r²SCAN single point with electric field gradients (6 atoms, 3,179 k-points): 21 s on 16 vCPUs (AMD EPYC).", "r²SCAN single point with electric field gradients (6 atoms, 1,536 k-points): 36 s on 4 vCPUs (AMD EPYC).", "Together these used 8.0 vCPU-minutes."]}}